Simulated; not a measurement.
{"formula": "BaPdBi2", "space_group": "Cmmm", "property": "orbital make-up of the electronic states", "method": {"name": "r²SCAN+rVV10, with Löwdin's projections of the states", "program": "our DFT code", "known_error": "In our tests on 61 crystals, our DFT code and VASP agreed within 0.05 eV on a centre and 1 point on a share nine times in ten, but another choice of orbitals often changes a share by 10 to 60% of itself, and typically moves a centre by 0.1 eV, or by 0.3 for an early metal's d and 0.7 for a metal's p."}, "notes": ["Our DFT code projects the states on free atoms' orbitals, made orthogonal by Löwdin's method, and our own script averages over energy, so counts and shares are approximate.", "A shell's centre is the mean energy of the middle 80% of its filled states, over all its element's atoms, and its marks are the means around their 10% and 90% points. Its count includes its share of the bonds, so a formally empty shell has one too.", "Energies are from the Fermi level, and states are counted down to −12 eV, or −17 for Ba 5p, Bi 6s and Bi 6p. A shell may have gaps between its marks, so its centre is a mean and needn't be a level. Weight in a distant band can pull a mark far out, and the centre too.", "Densities of states are of both spins, and are converged to about 5%, except beside narrow peaks and in dips. Those at the Fermi level are averaged over about 0.1 eV, so beside a steep edge they take in its tail.", "The rest of the states lies in shells that aren't named, such as most elements' outer s, or in no orbital, as between the atoms. Most metals' empty p shells aren't projected on, so their neighbours' counts and shares take in part of that weight.", "The empty d shell of Ba is projected on for the shares, and not for the counts.", "The d shell of Ba is wide enough to take in part of the neighbours' states, so its weight at the Fermi level can be too high.", "These states are calculated without spin–orbit coupling, which would split Ba 5p and Bi 6p."], "values": {"filled_shells": {"Ba 5p": {"electrons_per_atom": 6.0, "centre_eV": -14.28, "lower_mark_eV": -14.5, "upper_mark_eV": -13.7}, "Pd 4d": {"electrons_per_atom": 9.4, "centre_eV": -3.4, "lower_mark_eV": -4.4, "upper_mark_eV": -2.3}, "Bi 6s": {"electrons_per_atom": 1.8, "centre_eV": -11.25, "lower_mark_eV": -12.5, "upper_mark_eV": -7.3}, "Bi 6p": {"electrons_per_atom": 3.7, "centre_eV": -2.94, "lower_mark_eV": -5.7, "upper_mark_eV": -0.9}}, "states_at_the_fermi_level_per_eV_per_atom": 0.17, "mean_states_per_eV_per_atom_in_ranges_from_the_fermi_level": {"−1.5 to 0 eV": 0.31, "−0.3 to 0 eV": 0.1, "0 to 0.3 eV": 0.38, "0 to 1.5 eV": 0.49}, "shares_at_the_fermi_level_percent": {"Bi 6p": 55, "Ba 5d": 23, "Pd 4d": 9, "Bi 6s": 6, "the rest": 8}, "states_at_the_fermi_level_per_eV_per_atom_of_its_element": {"Ba 5d": 0.15, "Pd 4d": 0.058, "Bi 6s": 0.02, "Bi 6p": 0.18}}, "structure": {"cell": {"a": 6.239, "b": 8.741, "c": 4.485}, "sites": [["Ba", "2a", 0, 0, 0], ["Pd", "2b", 0.5, 0, 0], ["Bi", "4j", 0, 0.311, 0.5]], "relaxed_in": "r²SCAN+rVV10", "starting_structure": "a calculated one from the Alexandria database"}, "ground_state": {"method": "r²SCAN+rVV10", "program": "our DFT code", "energy_above_hull_meV_per_atom": 49, "magnetic_order": "none"}, "notes_on_the_results": {"notes": ["Within 1.5 eV of the Fermi level the density of states, per eV and atom and averaged over about 0.1 eV, is highest (0.67) at +1.40 eV. Within 1.5 eV of the Fermi level it is lowest (0.10) at −0.15 eV.", "The remaining notes are on the crystal's structure and ground state.", "The crystal lies 49 meV per atom above another structure of this formula, one built by analogy with a form of BaPdSb₂, in space group Cmcm."]}, "run_times": {"this_property": ["Our DFT code, r²SCAN+rVV10 single point with density of states, 2 runs (4 atoms, 392 k-points, 2,535-point k-mesh for the density of states): 10 to 15 s each on 16 vCPUs.", "Of these, the runs added for the analysis of the shells (methods run: r²SCAN+rVV10) used 4.0 vCPU-minutes.", "Of these, the runs added for the analysis of the Fermi level (methods run: r²SCAN+rVV10) used 2.7 vCPU-minutes.", "A calculation may also rest on runs that weren't added for it."]}}